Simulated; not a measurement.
{"formula": "NiCu3Al4", "space_group": "P4/mmm", "property": "plasma frequency and Fermi velocity", "method": {"name": "r²SCAN", "program": "The DFT code and BoltzTraP2 26.3.1", "known_error": "In our tests on 28 metals, its plasma frequencies missed the measured ones by 13% in the median and were mostly too high, most of all in the magnets Fe and FeSn, at 1.7 and 2.6 times the measured."}, "notes": ["BoltzTraP2 interpolated the bands from 1224 irreducible k-points. The sums over the Fermi surface are at 300 K, without spin–orbit coupling. The plasma frequency is Drude's, unscreened. All electrons are taken to have one mean free path λ, which isn't calculated. Correlations that make electrons heavier are left out."], "values": {"plasma_frequency_eV": 6.01, "rms_fermi_velocity_1e5_m_per_s": 8.97, "resistivity_times_mean_free_path_1e-16_ohm_m2": 13.1, "lowest_plasma_frequency_eV": 5.5, "highest_plasma_frequency_eV": 6.25, "resistivity_times_mean_free_path_along_best_axis_1e-16_ohm_m2": 12.4, "resistivity_times_mean_free_path_along_worst_axis_1e-16_ohm_m2": 14.6}, "structure": {"cell": {"a": 2.921, "c": 11.789}, "sites": [["Ni", "1a", 0, 0, 0], ["Cu", "1b", 0, 0, 0.5], ["Cu", "2g", 0, 0, 0.246], ["Al", "2h", 0.5, 0.5, 0.1169], ["Al", "2h", 0.5, 0.5, 0.3719]], "relaxed_in": "r²SCAN", "starting_structure": "a calculated one from the Alexandria database"}, "ground_state": {"method": "r²SCAN", "program": "dft", "energy_above_hull_meV_per_atom": 47, "magnetic_order": "none"}, "notes_on_the_results": {"notes": ["The plasma frequency is 6.25 eV in the ab plane and 5.50 along c, with a root mean square of 6.01. On their own k-mesh, these sums have 0.22 states per eV and atom at the Fermi level.", "The resistivity times λ is 12.4 × 10⁻¹⁶ Ω m² in the ab plane and 14.6 along c, with a harmonic mean of 13.1."]}, "run_times": {"this_property": ["r²SCAN single point with band energies, 2 runs (8 atoms, 484 k-points): 14 s (bands at 84 k-points) and 19 s (bands at 198 k-points) on 4 vCPUs (AMD EPYC).", "r²SCAN single point with band energies, 5 runs (8 atoms, 484 k-points): from 8 s (bands at 507 k-points) to 11 s (bands at 1,224 k-points) on 16 vCPUs (AMD EPYC), summing to 46 s.", "BoltzTraP2, band interpolation and Boltzmann transport, 4 runs (8 atoms, 6 bands): from 9 s (84 irreducible k-points) to 17 s (1,224 irreducible k-points) on 4 vCPUs (AMD EPYC), summing to 48 s.", "Together these used 18 vCPU-minutes."]}}